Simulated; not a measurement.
{"defect": "Ge in place of Si", "place": "1.8 Å into the amorphous SiO₂ from interface 1, Si(001) under SiO₂", "stack": "SiO₂ on Si(001) (model 2)", "series": ["Ge on the Si site of amorphous SiO₂ in a stack of SiO₂ on Si(001) (model 2), by its depth at interface 1, Si(001) under SiO₂"], "model": "The clean cell has 257 atoms and is 12.2 × 12.2 Å in the plane. It repeats 18 Å of Si and 12 Å of amorphous SiO₂, with no vacuum. In the plane the Si has r²SCAN's lattice constant (a = 5.444 Å). The film is one small, fully bonded network of about 2.2 g/cm³, which stands in for the glass. The channel's atoms with one, two and three bonds to O number 5, 4 and 3 at interface 1, and 3, 4 and 5 at interface 2. The cell is one of 48 networks that were annealed by switching bonds under a model of springs, with six H atoms on chosen sorts of site. The learned potential PET-MAD relaxed the lowest, and r²SCAN chose among eight for a low energy, a clean gap, a small field in the channel and a usual density. The cell was aged until 47 anneals and pushes with PET-MAD proposed nothing that r²SCAN put 0.01 eV lower. r²SCAN then relaxed its atoms and its period. A real interface has many local structures, and this is only one.", "method": "Plane-wave PAW DFT in our DFT code, with waves that fade out about a cutoff of 510 eV and end at 561, the one k-point (¼, ¼, ¼) and 0.01 eV of Gaussian smearing. The meta-GGA r²SCAN and the screened hybrid HSE06 each relaxed all the atoms, at a fixed lattice. The learned potential PET-MAD, which knows no charge, relaxed 48 starts near this site and proposed 11 forms. Rough neutral single points, and then the relaxed states' orbitals, suggested which charges could be stable with the Fermi level between about -1.6 and 2.7 eV on HSE06's scale below. No charge past ±4 was tried, nor past ±2 in a cell that differs from the clean one only by an O atom or an added H. r²SCAN relaxed the likeliest forms, and some that were built by rule, with the charge 0 or −1. In each charge that it held, it also relaxed any new form among the lowest two that another learned potential found from those forms and 32 or more distortions. That search had two rounds, whose starts and forms are counted together, repeats included. The second had more and other distortions, and handed up to twice as many forms to r²SCAN. HSE06 relaxed the lowest of them and further starts, with the charge 0, −1 or −2. Each charge's lowest state was then solved again, in every functional, with a free spin and a search for lower electronic states. A charge counts only if it stays at the defect. Its periodic images are removed by this study's own solution of Komsa and Pasquarello's model, with a Gaussian charge and a fitted dipole between layers of calculated permittivity, lined up at the far atoms. As a check, HSE06 relaxed each state again in a cell of twice the area, without that search. A layer's band edges are calculated apart, in the same functional on a k-mesh, and lined up by the potential at its inner atoms. They are the bulk material's, and lack a thin layer's confinement, though a monolayer's are those of the lone sheet. A crystal's have r²SCAN's shift from spin–orbit coupling, which nothing else has, and a glass's lie in the tails of its bands. No energy has vibrations or temperature.", "known_errors": "Against 10 measured levels of dangling bonds at Si and SiC under SiO₂, HSE06 was 0.58 eV off on average (28% of the gap). That failed our check, as it did no better between like cases than predicting no change. On Si its +1/0 levels were on average 0.31 eV too low (28%), and its 0/−1 levels 0.13 eV too high (12%). On SiC those of a C adatom over a second-layer C, which may not be the measured centre, were 2.01 eV too high (62%). Against 46 measured levels of main-group defects in bulk crystals, placed in the middle of such stacks' channels, HSE06 gave a value for 43, and was 0.13 eV off on average (7% of the gap). That missed our marks, but beat predicting no change between like cases. Against 24 measured levels of transition metals placed likewise, HSE06 was 0.18 eV off on average (13% of the gap). That passed our check. Against 9 measured levels in insulators, which are less surely assigned, HSE06 gave a value for 7, and was 0.54 eV off on average (8% of the insulator's calculated gap), mostly too low. That missed our marks, but beat predicting no change between like cases. Against 36 measured valence offsets at insulators, HSE06 was 0.73 eV off on average (36% of their size), mostly too low. That missed our marks, but beat predicting no change between like cases. HSE06's isotropic hyperfine couplings were a median of 22% from 9 measured ones. That missed our marks, but beat predicting no change between like cases. This stack's HSE06 barrier for holes from Si into amorphous SiO₂, as a mean over its interfaces, is 0.73 eV (16%) under the median of 4 laboratories' measurements. This stack's HSE06 barrier for electrons from the valence edge of Si into amorphous SiO₂, as a mean over its interfaces, is 0.51 eV (12%) under the median of 2 laboratories' measurements. A 4×4 k-mesh moved r²SCAN's formation energies of seven defects by up to 0.03 eV (about 1%) in a stack on Si that is 12 Å wide, and a Si vacancy's by 0.18 eV (about 5%) in one of 11 Å. The search for forms had one round unless the method says two, and it can miss a lower one, above all in a glass. After one round, a harder search put some charge over 0.1 eV lower in r²SCAN in 18 of 70 random defects, by 0.55 eV on average (19% of those formation energies) and up to 1.3. After two, a third round did so in 8 of 50 others, by 0.47 eV on average (23% of those formation energies) and up to 1.0. A state with fewer than two unpaired electrons had our DFT code's light search for lower electronic states, and its standard one lowered none of 180 such states. In 139 defects, VASP's r²SCAN levels on the same structures differed by 0.02 eV on average (0.8% of the first layer's HSE06 gap).", "notes": ["The defect may have further levels in its own layer's wider gap, since a charge whose orbital lies in the bands of Si can't be kept on it here.", "At a level outside the gap of Si, one of the two charges would in time give its carrier to those bands. It stays at the defect here, since this thin cell's gap is wider or its own atoms hold it."], "conventions": "Edges, levels and orbitals count from each functional's own valence edge of Si, where that layer comes nearest to the defect. A formation energy has the Fermi level there, and exchanges atoms with Ge and Si. A solid element has its r²SCAN structure, a dense k-mesh, and no spin unless it's Cr, Mn, Fe, Co or Ni. Atoms keep their numbers in the clean stack. The near atoms' places count from the defect's centre, with z across the layers. Each is at its periodic image nearest that, so a bond may cross the cell's edge. An IAO charge is an atom's charge in our DFT code's intrinsic atomic orbitals. A distortion includes any shift of whole layers against each other, which so small a cell can exaggerate.", "the_site_in_the_clean_stack_in_HSE06": {"atoms": [{"atom": "Si161", "bonds_angstrom": ["O 1.610", "O 1.611", "O 1.623", "O 1.623"], "bond_angles_degrees": [105.9, 108.3, 108.9, 109.0, 109.1, 115.4], "iao_charge": 1.83}]}, "band_edges_eV": {"HSE06": {"Si": {"valence": 0.0, "conduction": 1.13}, "amorphous SiO₂": {"valence": -3.77, "conduction": 3.71}}, "HISS": {"Si": {"valence": 0.0, "conduction": 1.41}, "amorphous SiO₂": {"valence": -4.25, "conduction": 4.29}}, "TASK": {"Si": {"valence": 0.0, "conduction": 1.0}, "amorphous SiO₂": {"valence": -3.5, "conduction": 5.0}}, "r²SCAN": {"Si": {"valence": 0.0, "conduction": 0.76}, "amorphous SiO₂": {"valence": -3.17, "conduction": 3.2}}, "G₀W₀ from HSE06, in the bulk crystal, on HSE06's scale, with no like correction to the defect's levels": {"known_error": "G₀W₀'s edges aren't shown to be better than the hybrids'. It has no vertex terms or vibrations, its gap of Si is 1.41 eV, or 26% over the 1.12 measured at room temperature, and a start from r²SCAN made seven crystals' gaps 6 to 15% narrower.", "Si": {"valence": -0.55, "conduction": 0.86}}}, "lowest held charges as the Fermi level rises through the gap of Si": {"HSE06": ["0"], "HISS": ["0"], "TASK": ["0"], "r²SCAN": ["0"]}, "charge_transition_levels": [{"charges": "0/−1", "eV": {"HSE06": 2.63, "HISS": 2.99, "TASK": 2.53}, "against Si": {"over the conduction edge": ["HSE06", "HISS", "TASK"]}, "in_HSE06": {"both_charges_can_be_the_lowest": true, "mass_weighted_distortion_angstrom_root_u": 6.9, "from the edges of Si, eV": {"over_valence": 2.63, "under_conduction": -1.5}, "from the edges of amorphous SiO₂, eV": {"over_valence": 6.39, "under_conduction": 1.08}, "at the fixed atoms of charge −1": {"vertical_level_eV": 0.45, "relaxation_energy_eV": 2.18}, "eV in a cell of twice the area": 2.64}}], "charge_states": [{"charge": "0", "formation_energy_eV": {"HSE06": 3.73, "HISS": 3.94, "r²SCAN": 3.83}, "in_HSE06": {"net_spin_moment_mu_B": 0, "atoms": [{"atom": "Ge258", "bonds_angstrom": {"O224": 1.728, "O189": 1.728, "O247": 1.734, "O183": 1.735}, "bond_angles_degrees": [105.4, 106.4, 109.1, 109.9, 110.3, 115.6], "iao_charge": 1.71}], "new_bonds_angstrom": {"O183–Ge258": 1.74, "O189–Ge258": 1.73, "O224–Ge258": 1.73, "O247–Ge258": 1.73}, "largest_move_of_a_host_atom_angstrom": {"within 5 Å": 0.19, "beyond": 0.07}, "included_correction_for_periodic_images_eV": 0.0, "near_atoms_angstrom": {"Ge258": [0.0, 0.0, 0.0], "O224": [-1.13, -1.27, 0.28], "O189": [1.46, -0.35, 0.85], "O247": [-0.69, 1.4, 0.76], "O183": [0.32, 0.15, -1.7], "Si140": [-0.8, -2.79, 0.75], "Si2": [-1.59, 1.6, 2.1], "O200": [0.73, -3.09, 0.32], "Si166": [0.48, -0.68, -3.13], "Si154": [3.06, -0.48, 0.98], "O210": [-2.3, 0.2, 2.53], "O191": [3.74, -0.31, -0.46], "H141": [-0.94, -2.97, 2.19], "O216": [-0.68, 2.02, 3.38], "O235": [3.51, 0.62, 2.06], "Si157": [1.6, -3.74, -0.88], "O244": [-1.83, -3.75, -0.03]}}, "change of HSE06's formation energy in a cell of twice the area, eV": 0.0, "higher_forms_without_the_electronic_search": {"r²SCAN": [{"eV_higher": 0.37, "net_spin_moment_mu_B": 0, "new_bonds_angstrom": {"Si119–O183": 1.67, "Si166–Ge258": 2.55, "O189–Ge258": 1.77, "O224–Ge258": 1.76, "O247–Ge258": 1.78}, "broken_bonds_angstrom": {"Si119–Si166": 3.03}}]}}, {"charge": "−1", "formation_energy_eV": {"HSE06": 6.36, "HISS": 6.93}, "in_HSE06": {"net_spin_moment_mu_B": 1, "atoms": [{"atom": "Ge258", "bonds_angstrom": {"O224": 1.804, "O189": 1.808, "O247": 1.859, "O183": 1.888}, "bond_angles_degrees": [92.8, 94.3, 98.0, 99.2, 99.3, 160.1], "iao_charge": 1.25}], "new_bonds_angstrom": {"O183–Ge258": 1.89, "O189–Ge258": 1.81, "O224–Ge258": 1.8, "O247–Ge258": 1.86}, "largest_move_of_a_host_atom_angstrom": {"within 5 Å": 0.75, "beyond": 0.17}, "hirshfeld_spins": {"Ge258": 0.52, "O183": 0.13, "O247": 0.12}, "hyperfine_couplings_MHz": [{"atom": "Ge258", "isotope": "Ge-73", "isotropic": -793.2, "principal_values": [-821.5, -780.4, -777.6]}, {"atom": "O183", "isotope": "O-17", "isotropic": -203.0, "principal_values": [-238.8, -185.7, -184.4]}, {"atom": "O247", "isotope": "O-17", "isotropic": -205.3, "principal_values": [-238.8, -188.7, -188.4]}, {"atom": "O224", "isotope": "O-17", "isotropic": -53.2, "principal_values": [-63.5, -48.1, -48.0]}], "localised_orbitals": [{"eV": 1.0, "spin": "up", "filling": 1.0, "share_on_the_near_atoms": 0.89, "largest_shares": {"Ge258": 0.46, "O183": 0.16, "O247": 0.13}}], "included_correction_for_periodic_images_eV": 0.13, "near_atoms_angstrom": {"Ge258": [0.08, 0.37, -0.18], "O224": [-1.09, -0.98, 0.07], "O189": [1.45, -0.23, 0.84], "O247": [-0.55, 1.55, 1.11], "O183": [0.87, -0.26, -1.77], "Si140": [-0.76, -2.45, 0.61], "O200": [0.73, -2.92, 0.16], "Si154": [3.01, -0.44, 0.99], "Si2": [-1.63, 1.64, 2.26], "H141": [-0.84, -2.57, 2.07], "Si166": [0.64, -0.81, -3.26], "O210": [-2.38, 0.22, 2.58], "O191": [3.82, -0.27, -0.4], "O244": [-1.83, -3.52, -0.01], "Si157": [1.6, -3.69, -0.94], "O235": [3.51, 0.61, 2.11], "O216": [-0.88, 2.02, 3.67]}}, "change of HSE06's formation energy in a cell of twice the area, eV": 0.01}], "to_add_to_HSE06's_formation_energies_eV": {"with Si from amorphous SiO₂ that is in equilibrium with the element O": -8.58}, "charges_tried_and_not_held": {"HSE06": {"−2": "an electron lay in the stack's own empty states, wholly or in part"}, "r²SCAN": {"−1": "an electron lay in the stack's own empty states, wholly or in part"}}, "agreement_of_the_functionals": {"formation_energies_of_one_sign": "2 of 2"}, "run_times": ["r²SCAN relaxation in our DFT code (257 atoms): 65 s on 16 vCPUs (AMD EPYC).", "search of the defect's forms with the learned potential PET-MAD, 2 runs (257 atoms): 339 to 392 s each on 16 vCPUs (AMD EPYC).", "r²SCAN single point with a search for lower states in our DFT code (257 atoms): 113 s on 16 vCPUs (AMD EPYC).", "r²SCAN rough single points on the proposed forms in our DFT code, 4 runs (257 atoms): 35 to 149 s each on 16 vCPUs (AMD EPYC 9755, Intel Xeon 6975P-C).", "r²SCAN relaxation in our DFT code, 8 runs (257 atoms): 12 to 23 s each on one H100.", "relaxations with a learned potential, and not DFT, 2 runs (257 atoms): 6 to 13 s each on one shared H100.", "r²SCAN single point with a search for lower states in our DFT code (257 atoms): 12 s on one H100.", "HSE06 relaxation in our DFT code (257 atoms): 22 s on one H200.", "HSE06 single point with a search for lower states in our DFT code (257 atoms): 37 s on one H200.", "HSE06 relaxation in our DFT code, 5 runs (257 to 514 atoms): 16 to 72 s each on one H100.", "HSE06 single point with a search for lower states in our DFT code, 3 runs (257 atoms): 34 to 73 s each on one H100.", "HISS single point with a search for lower states in our DFT code, 2 runs (257 atoms): 49 to 85 s each on one H100.", "HISS single point with a search for lower states in our DFT code (257 atoms): 46 s on one H200.", "TASK single point with a search for lower states in our DFT code, 2 runs (257 atoms): 12 to 21 s each on one H100.", "TASK single point with a search for lower states in our DFT code (257 atoms): 122 s on 16 vCPUs (AMD EPYC).", "HSE06 relaxation in our DFT code (514 atoms): 777 s on 60 vCPUs (Intel Xeon)."]}